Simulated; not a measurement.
{"formula": "NaDyNiWO6", "space_group": "P2_1", "property": "magnetic ordering temperature, exchange couplings and magnons", "method": {"name": "r²SCAN+U (U = 2.4 eV on Ni and 3 eV on W) fit to collinear orders' energies, with a classical Monte Carlo", "program": "Our DFT code and UppASD 6.0.2", "known_error": "On oxides and fluorides with a U it was mostly too low, and came within a quarter of the measured ordering temperature for 7 of 9 in our first test but only 1 of 11 in a second, where it gave 0.1 to 2 times the measured one, and it was far too high for a ferromagnetic iodide."}, "notes": ["The couplings are from the energies of collinear orders, with the relaxed crystal held. 21 runs were made, in cells of up to 40 atoms. The k-meshes have 18 to 36 points.", "The magnons are from linear spin-wave theory without anisotropy.", "The Curie–Weiss temperature is much rougher than an ordering temperature, and can have the wrong sign where couplings compete.", "A coupling's neighbours are the number of such pairs that an atom of its first site has, on average.", "With the same couplings, quantum spins S would have mean-field and Curie–Weiss temperatures (S + 1)/S times as large as these classical ones.", "With a U the couplings and magnons may still be too strong. Classical spins order too low, which can hide that in the temperature.", "The values leave out spin–orbit coupling.", "The remaining notes are on the crystal's structure and ground state.", "Dy is calculated as trivalent, with its 4f electrons held in the core, so their moment and levels are left out. Its PAW file is pslibrary's, regenerated with an added f projector that was set by agreement with VASP.", "In our tests on oxides of divalent Mn or Ni, the gap in r²SCAN with a U was mostly too narrow, by up to 1.8 eV.", "With spin–orbit coupling a gap in r²SCAN+U is usually too narrow, so it needn't be nearer the real one than the gap without.", "The ground state's values with spin–orbit coupling are our DFT code's without it, plus the changes that VASP finds in r²SCAN+U, since our DFT code can't add it with our PAW files that hold 4f electrons in the core.", "r²SCAN+U can choose the wrong magnetic order, or give one to a crystal that really has none."], "caution": "The crystal's structure or ground state is in some doubt; see the notes after the results.", "structure": {"cell": {"a": 5.314, "b": 5.496, "c": 7.741, "beta": 90.12}, "sites": [["Na", "2a", 0.2459, 0, 0.0015], ["Dy", "2a", 0.2653, 0.1027, 0.5007], ["Ni", "2a", 0.25, 0.5434, 0.7502], ["W", "2a", 0.2395, 0.5385, 0.2342], ["O", "2a", 0.0544, 0.2189, 0.7792], ["O", "2a", 0.0746, 0.2384, 0.2166], ["O", "2a", 0.1454, 0.5049, 0.4953], ["O", "2a", 0.3293, 0.568, 0.0092], ["O", "2a", 0.4401, 0.8175, 0.3139], ["O", "2a", 0.466, 0.8428, 0.687]], "relaxed_in": "r²SCAN+U (U = 2.4 eV on Ni and 3 eV on W)", "starting_structure": "a calculated one from the Open Quantum Materials Database"}, "values": {"neel_temperature_without_4f_moments_K": 12, "mean_field_temperature_without_4f_moments_K": 17, "curie_weiss_temperature_without_4f_moments_K": -20, "model_keeps_the_order": true, "magnon_bandwidth_meV": 5.3, "fastest_magnon_speed_km_per_s": 3.6, "slowest_magnon_speed_km_per_s": 2.3, "mean_spins_with_what_they_induce_μB": {"Ni": 2.0}, "chief_couplings": [{"pair": "Ni–Ni", "distance_Å": 5.31, "neighbours": 2, "spins": "opposed", "J_meV": -0.19}, {"pair": "Ni–Ni", "distance_Å": 5.44, "neighbours": 2, "spins": "opposed", "J_meV": -0.46}, {"pair": "Ni–Ni", "distance_Å": 5.44, "neighbours": 4, "spins": "half opposed", "J_meV": 0.11}, {"pair": "Ni–Ni", "distance_Å": 5.44, "neighbours": 2, "spins": "parallel", "J_meV": -0.06}, {"pair": "Ni–Ni", "distance_Å": 5.5, "neighbours": 2, "spins": "parallel", "J_meV": -0.26}, {"pair": "Ni–Ni", "distance_Å": 7.65, "neighbours": 2, "spins": "opposed", "J_meV": -0.95}, {"pair": "Ni–Ni", "distance_Å": 7.74, "neighbours": 2, "spins": "opposed", "J_meV": -0.95}]}, "ground_state": {"method": "r²SCAN+U", "program": "our DFT code", "energy_above_hull_meV_per_atom": 2, "magnetic_order_without_4f_moments": "antiferromagnetic"}, "notes_on_the_results": {"notes": ["They are fitted to E = −Σ J e·e over pairs of unit vectors, so a positive J favours parallel spins. There are 9 couplings, out to 9.4 Å, which take in those of longer bonds. Of the couplings, 1 is too small to tell from none, and taken as none. The fit has no separate term for 5 bonds within that reach. The fit misses the energies by 0.00 meV per spin, where those energies span 4.9 meV per spin. The 4f spins of Dy are left out, since those electrons are held in the core. So these results are for the other spins alone. In the real crystal the 4f spins couple to those, which can change the order, its temperature and its magnons, most where the other spins' own couplings are weak.", "All of one atom's couplings add up to: Ni +4.46 meV. In such a sum each counts as positive where it favours this order. In the model, parallel spins lie 4.9 meV per spin above this order, with the structure held.", "In the model this order is stable against every small turn, so no spiral, canting or other order lies lower.", "The remaining notes are on the crystal's structure and ground state.", "The ground state's band edges weren't searched for again with spin–orbit coupling, so its gap with that may be too wide."]}, "run_times": {"this_property": ["Our DFT code, r²SCAN+U single point, 20 runs (spin-polarised): from 13 s (20 atoms, 36 k-points) to 48 s (40 atoms, 24 k-points) on 16 vCPUs (AMD EPYC), summing to 9.9 min.", "Our DFT code, r²SCAN+U single point (20 atoms, 36 k-points, spin-polarised): 37 s on 4 vCPUs (AMD EPYC).", "UppASD, classical Heisenberg Monte Carlo temperature scan with the model's ground state and spin waves (4 spins and 32 couplings per cell, supercells of some thousands of spins): 23 s on 16 vCPUs (AMD EPYC).", "Together these used 2.8 vCPU-hours."]}}